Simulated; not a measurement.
{"property": "hyperfine couplings of a paramagnetic defect, as ESR and ENDOR would see them", "host": "α-quartz SiO₂", "formula": "SiO2", "defect": "N on a site of O next to S on a site of O", "symbol": "N_O–S_O", "charge": 0, "spin_S": "1/2", "method": "Every coupling is calculated by DFT, and not measured, in the plane-wave PAW program VASP 6.6.1 (a patched build), with the tensors as in Szász, Hornos, Marsman and Gali (Phys. Rev. B 88, 075202). Each is under its method's name: the screened hybrid HSE06; DD-PBE0, an unscreened hybrid with a share of 1/ε∞ = 0.417 of exact exchange (with ε∞ from r²SCAN in our DFT code); the meta-GGA r²SCAN; or the GGA PBEsol. With less exact exchange a trapped carrier tends to spread further. The cell has 144 sites, on r²SCAN's lattice from our DFT code, with the Γ point alone, a cutoff of 400 eV and the PAW files N, O, S_GW and Si_GW. The starting structure and the spin came from an earlier search over sites, shapes and spins, in r²SCAN and HSE06 in our DFT code. HSE06 relaxed it at that spin, aiming at forces under 0.05 eV/Å. Each method was then made self-consistent at that one structure and spin, from HSE06's orbitals. The contact term includes VASP's perturbative term for the core's polarisation at N and O, which VASP finds with a GGA's potential in every method. It leaves out the frozen core's polarisation at S and Si. The calculation is scalar-relativistic, with no spin–orbit coupling, and so has no g shift and no orbital term. It has no vibrations either. Nuclear spins, moments and abundances are from EasySpin's table, after Stone (IAEA INDC(NDS)-0658 and 0650).", "lab_check": "For nuclei other than transition-metal guests' own, the method passed its check against 73 measured couplings of 45 centres: HSE06's median error in a coupling's size was 7%, with 65 within 30%. DD-PBE0's was 7%, r²SCAN's 10% and PBEsol's 19%. HSE06's median error in 16 measured quadrupole couplings' sizes was 8%, and 58 of 71 centres had the point group of their source's model. Signs weren't checked, and many of the measured values were read from abstracts or from others' tables. Another 8 measured centres have no finished calculation.", "known_error": "In tests in HSE06 on a few centres, the largest coupling of the atom with the most spin changed by up to 7% in a cell twice as large (5 centres, in SiC, AlN, Si₃N₄ and HfO₂), by up to 3% with a higher cutoff and finer grids (9 centres), and by under 1% when relaxed further (10). In the first two of those tests, weaker couplings changed by up to 11% and 6%. All of those were at the Γ point. For five more centres in smaller cells of InGaZnO₄, In₂O₃ and ZnO, three of them at a mean-value point, the higher cutoff and finer grids changed none by over 4%. In narrower gaps the spin reaches further, and the errors are larger: for Se⁺ in Si, in PBEsol, 512 sites on a mesh changed the nearest Si's coupling by about 20%, and a weaker one by over a factor of two. Each PAW file was tested on a few small radicals or free ions, against all-electron X2C in PySCF in the same functional, with the coupling's operator by our own code. Each isotope below has VASP's error in a for the worst test with s-like spin, and for the worst with pure p or d spin, whose a comes from polarisation alone, where there was such a test. Those errors are percentages of the all-electron HSE06 value, and a positive one lies on the side away from zero. With p or d spin, much of r²SCAN's and PBEsol's difference from HSE06 in a is this error in the core's treatment, so b and the atoms' spins compare the functionals more fairly. The field gradients weren't tested in that way. Quadrupole couplings of B, Zn, Ga, Ge and In may be somewhat off. Searching 61 defects again, with three times the random moves, found a lower state at 7 of their 183 stable charges (4%).", "definitions": "Couplings are for H = S·A·I, with the state's whole spin S, and include the sign of the isotope's magnetic moment. The isotropic part a is the contact term. The axial part b is half of the dipolar principal value of largest size, so an axial tensor has a + 2b along its axis and a − b across it. At g = 2, 28.0 MHz splits a line by 1 mT. Vzz is the electric field gradient's principal value of largest size, and η is |Vxx − Vyy|/|Vzz|. In the methods other than HSE06, b and Vzz are from the principal values whose axes lie nearest to HSE06's. An atom's spin is the net spin, in electrons, of all the space that is nearer to it than to any other atom, so a vacancy's is shared among its neighbours. The parts by angular momentum are those within its PAW sphere, which misses much of a diffuse orbital and can take in some of a neighbour's. Places are in Å from the defect's middle. They and the axes are in the Cartesian frame of the primitive cell below. A small v is a vacancy.", "structure_in_HSE06": {"in_words": "One N lies 0.34 Å from a 2-fold site of O, with 2 Si at 1.68 to 1.69 Å. One S lies 0.62 Å from a 2-fold site of O, with 2 Si at 2.09 Å. Those two atoms are 2.78 Å apart.", "atoms_as_element_x_y_z_spin": ["N -0.34 -0.39 1.29 0.76", "S 0.34 0.39 -1.29 0.15", "Si -1.29 0.11 0.00 0.00", "Si 0.38 -1.85 1.75 0.01", "Si 0.50 2.36 -1.94 0.01"]}, "spin_on_all_atoms_by_element": {"HSE06": {"N": 0.76, "O": 0.07, "S": 0.15, "Si": 0.02}, "DD-PBE0": {"N": 0.81, "O": 0.06, "S": 0.12, "Si": 0.01}, "r²SCAN": {"N": 0.73, "O": 0.08, "S": 0.18, "Si": 0.01}, "PBEsol": {"N": 0.64, "O": 0.11, "S": 0.23, "Si": 0.03}}, "isotopes": {"¹⁴N": {"I": "1", "γ/2π_MHz/T": 3.078, "Q_barn": 0.02044, "natural_abundance_percent": 99.632, "tests_on_radicals": {"with s-like spin": {"all_electron_a_in_HSE06_MHz": 127, "VASP's_error_percent": {"HSE06": 2, "r²SCAN": 13, "PBEsol": 5}}, "with pure p spin": {"all_electron_a_in_HSE06_MHz": 26.2, "VASP's_error_percent": {"HSE06": 6, "r²SCAN": 67, "PBEsol": 22}}, "VASP's_error_in_b_in_HSE06_percent": 3}}, "³³S": {"I": "3/2", "γ/2π_MHz/T": 3.272, "Q_barn": -0.0678, "natural_abundance_percent": 0.76, "tests_on_radicals": {"with s-like spin": {"all_electron_a_in_HSE06_MHz": 230, "VASP's_error_percent": {"HSE06": 1, "r²SCAN": -3, "PBEsol": 3}}, "with pure p spin": {"all_electron_a_in_HSE06_MHz": 34.3, "VASP's_error_percent": {"HSE06": -1, "r²SCAN": -18, "PBEsol": 18}}, "VASP's_error_in_b_in_HSE06_percent": 0}}, "²⁹Si": {"I": "1/2", "γ/2π_MHz/T": -8.465, "natural_abundance_percent": 4.6832, "tests_on_radicals": {"with s-like spin": {"all_electron_a_in_HSE06_MHz": -416, "VASP's_error_percent": {"HSE06": 1, "r²SCAN": -5, "PBEsol": 2}}, "with pure p spin": {"all_electron_a_in_HSE06_MHz": -145, "VASP's_error_percent": {"HSE06": 3, "r²SCAN": -15, "PBEsol": 8}}, "VASP's_error_in_b_in_HSE06_percent": -1}}, "¹⁷O": {"I": "5/2", "γ/2π_MHz/T": -5.774, "Q_barn": -0.0256, "natural_abundance_percent": 0.038, "tests_on_radicals": {"with s-like spin": {"all_electron_a_in_HSE06_MHz": -275, "VASP's_error_percent": {"HSE06": 3, "r²SCAN": 15, "PBEsol": 6}}, "with pure p spin": {"all_electron_a_in_HSE06_MHz": -58.8, "VASP's_error_percent": {"HSE06": 5, "r²SCAN": 69, "PBEsol": 19}}, "VASP's_error_in_b_in_HSE06_percent": 2}}}, "about_the_shells": "No symmetry was imposed on the runs. The approximate point group has those of the crystal's operations that keep the nearby atoms within 0.07 Å (0.2 Å in a flexible network, if its bonds match), and the main spins and their couplings within 15%, in HSE06 or on a mesh if one was run. Spins and tensors are averaged over it, since the supercell and its k-point often have less symmetry than the defect. Where they split like nuclei by more than that, the group found is too low. A shell is the nuclei of one element that lie about as far from the defect's middle and whose principal values match within about 5% of the largest, by symmetry or by chance. Its values are their mean, and its place, neighbours and axis are those of one of them. Only the defect's own atoms, those with the most spin and the most strongly coupled are given, and none that lies nearly as close to the defect's image in the next cell. The values are for one frozen structure, whose spin can be gathered on fewer atoms than ESR finds. A real centre that hops or tunnels between like distortions shows their average, and one on another of the host's sites may differ.", "approximate_point_group": "C1", "shells": [{"nucleus": "¹⁴N", "count": 1, "role": "the defect's own and the one with the most spin in HSE06", "place_Å": "-0.34 -0.39 1.29", "neighbours": "2 Si at 1.68 to 1.69 Å", "spin_on_each_atom": {"HSE06": 0.756, "DD-PBE0": 0.812, "r²SCAN": 0.728, "PBEsol": 0.635}, "spin_in_its_sphere_in_HSE06": {"s": 0.017, "p": 0.49}, "isotropic_a_MHz": {"HSE06": 22.1, "DD-PBE0": 26.3, "r²SCAN": 43.1, "PBEsol": 14.8}, "core's_part_of_a_in_HSE06_MHz": -35.6, "axial_b_MHz": {"HSE06": 35.9, "DD-PBE0": 38.1, "r²SCAN": 35.3, "PBEsol": 29.9}, "principal_values_in_HSE06_MHz": [93.9, -14.4, -13.4], "axis_of_b_in_HSE06": "0.73 0.26 -0.63", "quadrupole_coupling_eQVzz/h_MHz": {"HSE06": 4.93, "DD-PBE0": 5.31, "r²SCAN": 4.73, "PBEsol": 3.98}, "η_in_HSE06": 0.57}, {"nucleus": "³³S", "count": 1, "role": "the defect's own", "place_Å": "0.34 0.39 -1.29", "from_the_nearest_atom_with_the_most_spin_Å": 2.78, "neighbours": "2 Si at 2.09 Å", "spin_on_each_atom": {"HSE06": 0.155, "DD-PBE0": 0.116, "r²SCAN": 0.177, "PBEsol": 0.231}, "spin_in_its_sphere_in_HSE06": {"s": 0.008, "p": 0.102, "d": 0.002}, "isotropic_a_MHz": {"HSE06": 31.1, "DD-PBE0": 32.6, "r²SCAN": 37.5, "PBEsol": 29.5}, "axial_b_MHz": {"HSE06": 17.1, "DD-PBE0": 13.2, "r²SCAN": 18.9, "PBEsol": 24.2}, "principal_values_in_HSE06_MHz": [65.3, 14.0, 13.9], "axis_of_b_in_HSE06": "0.21 -0.02 0.98", "quadrupole_coupling_eQVzz/h_MHz": {"HSE06": -16.9, "DD-PBE0": -17.8, "r²SCAN": -15.6, "PBEsol": -14.4}, "η_in_HSE06": 0.8}, {"nucleus": "²⁹Si", "count": 1, "place_Å": "-1.28 0.11 0.00", "from_the_nearest_atom_with_the_most_spin_Å": 1.68, "neighbours": "2 O at 1.61 to 1.62 Å, 1 N at 1.68 Å and 1 S at 2.09 Å", "spin_on_each_atom": {"HSE06": -0.003, "DD-PBE0": -0.003, "r²SCAN": -0.006, "PBEsol": 0.0}, "spin_in_its_sphere_in_HSE06": {"s": -0.004, "p": -0.009, "d": 0.007}, "isotropic_a_MHz": {"HSE06": 36.1, "DD-PBE0": 40.3, "r²SCAN": 35.6, "PBEsol": 30.6}, "axial_b_MHz": {"HSE06": -0.96, "DD-PBE0": -0.92, "r²SCAN": -0.67, "PBEsol": -0.93}, "principal_values_in_HSE06_MHz": [37.7, 36.4, 34.2], "axis_of_b_in_HSE06": "0.69 -0.24 0.68"}, {"nucleus": "²⁹Si", "count": 1, "place_Å": "0.38 -1.85 1.75", "from_the_nearest_atom_with_the_most_spin_Å": 1.69, "neighbours": "3 O at 1.61 to 1.62 Å and 1 N at 1.69 Å", "spin_on_each_atom": {"HSE06": 0.008, "DD-PBE0": 0.008, "r²SCAN": 0.005, "PBEsol": 0.009}, "spin_in_its_sphere_in_HSE06": {"s": -0.004, "p": -0.005, "d": 0.008}, "isotropic_a_MHz": {"HSE06": 35.6, "DD-PBE0": 40.4, "r²SCAN": 36.9, "PBEsol": 28.1}, "axial_b_MHz": {"HSE06": -0.83, "DD-PBE0": -0.84, "r²SCAN": -0.79, "PBEsol": -0.89}, "principal_values_in_HSE06_MHz": [37.0, 35.7, 33.9], "axis_of_b_in_HSE06": "0.91 -0.29 -0.29"}, {"nucleus": "¹⁷O", "count": 1, "place_Å": "-0.59 -2.44 2.91", "from_the_nearest_atom_with_the_most_spin_Å": 2.62, "neighbours": "2 Si at 1.61 to 1.62 Å", "spin_on_each_atom": {"HSE06": 0.036, "DD-PBE0": 0.032, "r²SCAN": 0.041, "PBEsol": 0.045}, "spin_in_its_sphere_in_HSE06": {"s": 0.001, "p": 0.032}, "isotropic_a_MHz": {"HSE06": -3.19, "DD-PBE0": -4.52, "r²SCAN": -4.74, "PBEsol": -1.46}, "core's_part_of_a_in_HSE06_MHz": 5.57, "axial_b_MHz": {"HSE06": -6.95, "DD-PBE0": -6.39, "r²SCAN": -7.71, "PBEsol": -7.87}, "principal_values_in_HSE06_MHz": [-17.1, 3.78, 3.74], "axis_of_b_in_HSE06": "-0.14 0.85 -0.50", "quadrupole_coupling_eQVzz/h_MHz": {"HSE06": -5.02, "DD-PBE0": -5.13, "r²SCAN": -4.77, "PBEsol": -4.73}, "η_in_HSE06": 0.4}, {"nucleus": "²⁹Si", "count": 1, "place_Å": "0.50 2.36 -1.94", "from_the_nearest_atom_with_the_most_spin_Å": 4.33, "neighbours": "3 O at 1.60 to 1.61 Å and 1 S at 2.09 Å", "spin_on_each_atom": {"HSE06": 0.012, "DD-PBE0": 0.011, "r²SCAN": 0.012, "PBEsol": 0.015}, "spin_in_its_sphere_in_HSE06": {"s": 0.001, "p": 0.002, "d": 0.002}, "isotropic_a_MHz": {"HSE06": -4.34, "DD-PBE0": -5.26, "r²SCAN": -2.29, "PBEsol": -1.87}, "axial_b_MHz": {"HSE06": -1.27, "DD-PBE0": -1.18, "r²SCAN": -1.32, "PBEsol": -1.31}, "principal_values_in_HSE06_MHz": [-6.89, -3.16, -2.99], "axis_of_b_in_HSE06": "0.24 0.96 0.16"}, {"nucleus": "¹⁷O", "count": 1, "place_Å": "-0.58 2.73 -3.07", "from_the_nearest_atom_with_the_most_spin_Å": 5.37, "neighbours": "2 Si at 1.60 to 1.61 Å", "spin_on_each_atom": {"HSE06": 0.008, "DD-PBE0": 0.006, "r²SCAN": 0.011, "PBEsol": 0.015}, "spin_in_its_sphere_in_HSE06": {"p": 0.006}, "isotropic_a_MHz": {"HSE06": -2.39, "DD-PBE0": -2.31, "r²SCAN": -3.16, "PBEsol": -2.27}, "core's_part_of_a_in_HSE06_MHz": 1.09, "axial_b_MHz": {"HSE06": -1.44, "DD-PBE0": -1.06, "r²SCAN": -1.86, "PBEsol": -2.39}, "principal_values_in_HSE06_MHz": [-5.27, -0.98, -0.92], "axis_of_b_in_HSE06": "-0.18 0.93 -0.33", "quadrupole_coupling_eQVzz/h_MHz": {"HSE06": -5.4, "DD-PBE0": -5.52, "r²SCAN": -5.13, "PBEsol": -5.06}, "η_in_HSE06": 0.24}, {"nucleus": "¹⁷O", "count": 1, "place_Å": "-3.03 -1.59 2.32", "from_the_nearest_atom_with_the_most_spin_Å": 3.12, "neighbours": "2 Si at 1.61 to 1.62 Å", "spin_on_each_atom": {"HSE06": 0.007, "DD-PBE0": 0.007, "r²SCAN": 0.008, "PBEsol": 0.008}, "spin_in_its_sphere_in_HSE06": {"p": 0.004}, "isotropic_a_MHz": {"HSE06": -2.88, "DD-PBE0": -3.13, "r²SCAN": -3.49, "PBEsol": -2.57}, "core's_part_of_a_in_HSE06_MHz": 0.68, "axial_b_MHz": {"HSE06": -1.13, "DD-PBE0": -1.12, "r²SCAN": -1.28, "PBEsol": -1.14}, "principal_values_in_HSE06_MHz": [-5.15, -1.79, -1.71], "axis_of_b_in_HSE06": "0.69 0.55 -0.47", "quadrupole_coupling_eQVzz/h_MHz": {"HSE06": -5.47, "DD-PBE0": -5.56, "r²SCAN": -5.23, "PBEsol": -5.2}, "η_in_HSE06": 0.24}], "agreement_between_methods": {"about": "Each is against HSE06. The overlap is 1 − Σ|s − s′|/Σ(|s| + |s′|) over all atoms, and is 1 where their spins are the same. The counts and the mean are over the shells above that have a principal value of 5 MHz or more in HSE06, and the mean is of the changes' sizes, in the principal value whose axis lies nearest to that of HSE06's largest.", "DD-PBE0": {"overlap_of_the_atoms'_spins": 0.95, "shells_with_the_same_sign_of_a": "8 of 8", "same_strongest_shell": true, "mean_change_in_the_largest_principal_value_percent": 9}, "r²SCAN": {"overlap_of_the_atoms'_spins": 0.97, "shells_with_the_same_sign_of_a": "8 of 8", "same_strongest_shell": true, "mean_change_in_the_largest_principal_value_percent": 17}, "PBEsol": {"overlap_of_the_atoms'_spins": 0.88, "shells_with_the_same_sign_of_a": "8 of 8", "same_strongest_shell": false, "mean_change_in_the_largest_principal_value_percent": 19}}, "host_crystal": {"space_group": "P3_221", "primitive_cell_Å": ["4.9192 0.0000 0.0000", "-2.4596 4.2602 0.0000", "0.0000 0.0000 5.4160"], "supercell_matrix": [[-2, 1, 0], [-2, -3, 0], [2, 1, 2]], "nearest_image_Å": 13}, "run_times": ["a rough start in PBEsol or PBEsol+U, an HSE06 relaxation, and the couplings in HSE06 and then in the three other methods, in VASP (144 atoms): 4,047 s on 16 vCPUs (AMD EPYC)."]}